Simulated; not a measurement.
{"formula": "AgTaBr6", "space_group": "C2/m", "property": "one free layer's structure and bands, and the energy to peel it off the crystal", "method": {"name": "r²SCAN+rVV10, with HSE06 for the gap that is marked so", "program": "dft", "known_error": "In our tests its exfoliation energies lay within the wide scatter of measurements for three crystals and 35% under the one measurement for a fourth, the gaps of 11 monolayers were on average a fifth narrower than tunnelling spectra give on a substrate (which itself narrows them), and the ionisation energies of three dichalcogenides were within 0.15 eV of the usual values on a substrate, so that with the narrow gaps their affinities came out 0.4 to 0.6 eV too large, while wide-gap BN's ionisation energy was 1.5 eV too small. Those tests were all without HSE06."}, "notes": ["The layer's other figures leave out spin–orbit coupling.", "The shortest contact between the crystal's layers is Br–Br.", "The layer was relaxed with about 14 Å of vacuum between its images, keeping its symmetry, and wasn't tested for distortions or unstable vibrations. Its cell is converged to about 0.3% by its stress, with any steps made between relaxations in fixed cells.", "The space group and the ground state are the bulk crystal's, as are the sizes of the errors in the later notes, though their warnings about the method hold for the layer too.", "The remaining notes are on the crystal's structure and ground state.", "r²SCAN+rVV10 puts Cu's and Ag's filled d levels too high, so such a compound's gap is typically 1 to 2 eV too narrow, and can close."], "caution": "Some of these results are doubtful; see the notes after them.", "structure": {"free_layer": {"layer_group_in_its_standard_setting": "p112/m", "cell": {"a": 6.644, "b": 6.678, "gamma": 108.61}, "columns": ["element", "x", "y", "height_Å"], "atoms": [["Ag", 0.0, 0.0, 0.0], ["Ta", 0.5, 0.5, 0.0], ["Br", 0.2718, 0.2757, -1.828], ["Br", 0.7281, 0.7243, -1.828], ["Br", 0.2713, 0.733, 0.0], ["Br", 0.7287, 0.267, 0.0], ["Br", 0.2718, 0.2757, 1.828], ["Br", 0.7281, 0.7243, 1.828]], "relaxed_in": "r²SCAN+rVV10"}, "bulk_crystal": {"cell": {"a": 6.755, "b": 11.244, "c": 6.56, "beta": 108.81}, "sites": [["Ag", "2a", 0, 0, 0], ["Ta", "2d", 0, 0.5, 0.5], ["Br", "4i", 0.2575, 0, 0.7181], ["Br", "8j", 0.2153, 0.3375, 0.7381]], "relaxed_in": "r²SCAN+rVV10", "starting_structure": "a calculated one from the Alexandria database"}}, "values": {"exfoliation_energy_meV_per_Å2": 14.7, "exfoliation_energy_meV_per_atom": 77, "layer_band_gap_eV": 1.19, "layer_gap_is_direct": true, "layer_valence_top_at": "Γ", "layer_conduction_bottom_at": "Γ", "layer_band_gap_hse06_eV": 2.02, "layer_band_gap_with_spin_orbit_eV": 1.14, "layer_ionisation_energy_eV": 6.41, "layer_electron_affinity_eV": 5.23, "layer_magnetic_order": "none", "layer_thickness_between_outermost_nuclei_Å": 3.66, "layer_strain_when_freed_percent": {"least": -1.2, "greatest": 1.4}, "layer_spacing_in_the_crystal_Å": 5.62, "shortest_contact_between_layers_Å": 3.81}, "ground_state": {"method": "r²SCAN+rVV10", "program": "dft", "energy_above_hull_meV_per_atom": 45, "magnetic_order": "none"}, "notes_on_the_results": {"notes": ["Where the edges lie is less sure than the gap, since other valleys may come close.", "In HSE06, by the DFT code, at the same positions and without spin–orbit coupling, the layer's gap is 2.02 eV, direct or nearly so. The crystal's gap in HSE06 is 1.81 eV.", "In the DFT code's r²SCAN+rVV10, the layer's gap is 1.14 eV with spin–orbit coupling and 1.19 eV without."]}, "run_times": {"this_property": ["r²SCAN+rVV10 single point, 8 runs (8 atoms): from 12 s (80 k-points) to 22 s (16 k-points, cell with vacuum) on 4 vCPUs (Intel Xeon), summing to 2.2 min.", "r²SCAN+rVV10 relaxation in a fixed cell, 5 runs (8 atoms, 16 k-points, cell with vacuum): from 8 s to 13 s (both of those: 4 steps) on 16 vCPUs (Intel Xeon), summing to 51 s.", "r²SCAN+rVV10 single point with band energies, 4 runs (8 atoms, cell with vacuum): from 7 s (12 k-points, bands at 27 k-points) to 24 s (16 k-points, bands at 51 k-points) on 16 vCPUs (Intel Xeon), summing to 56 s.", "r²SCAN+rVV10 single point with band energies, 2 runs (8 atoms, bands at 17 k-points, cell with vacuum): 26 s (12 k-points) and 35 s (16 k-points) on 4 vCPUs (Intel Xeon).", "HSE06 single point with band energies (8 atoms, 12 k-points, bands at 3 k-points, cell with vacuum): 18 s on 32 vCPUs (Intel Xeon).", "HSE06 single point with band energies (8 atoms, 4×4×4 k-mesh, bands at 2 k-points): 19 s on 16 vCPUs (Intel Xeon).", "r²SCAN+rVV10+SOC single point with band energies (8 atoms, 10 k-points, bands at 10 k-points, cell with vacuum): 31 s on 16 vCPUs (Intel Xeon).", "Together these used 64 vCPU-minutes."]}}